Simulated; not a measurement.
{"fragment": "CH3F", "formula": "CH3F", "face": "ε-TaN(10-11)", "about": "Part of a network of reactions for the thermal atomic layer deposition of TaN on itself. The slab was cut from the crystal at rev-vdW-DF2's lattice (a = 5.210, c = 2.913 Å), and is 9.2 Å thick, with its lowest 58% of atoms held and N outermost. In rev-vdW-DF2 it had the lowest surface energy of 12 endings with the film's own formula, of 4 low-index faces that aren't polar, each in its smallest cell. In rev-vdW-DF2's tests of this slab with Cl, CO and an adatom, a finer k-mesh than the energies' moved an energy of adsorption by up to 0.02 eV (0.7%), a wider cell (where the site was the same) by 0.006 eV (0.3%), and more held layers by 0.03 eV (1.1%), where the percentages are of those energies' mean size. Vibrations are taken on a rigid slab, so by the reduced mass the stretch of a bond to one of its N, other than H's, can be a quarter or more too low. The film is taken to be this form of the crystal, though it may grow in another, or be amorphous.", "method": "Plane-wave PAW DFT. rev-vdW-DF2 made the structures and vibrations, from starts that learned potentials proposed, and r²SCAN+rVV10, optB88-vdW and RPBE are single points on those structures. optB88-vdW is close kin to rev-vdW-DF2, so their agreement shows little, and RPBE has no dispersion, so it binds large fragments too weakly. A star marks what is adsorbed. Each fragment is alone in its cell on a clean face, where a film that grows is crowded and rough. Energies are electronic, with no zero-point energy unless they say so. The slab is Ta48N48, with its lowest 56 atoms held, in a cell of 1.12 nm² by 25 Å, with a dipole correction. Its k-mesh is 2×2 shifted for structures and 3×3 shifted for energies, which are extrapolated from a Gaussian smearing of 0.2 eV. Each energy had a search for lower electronic states. rev-vdW-DF2's also tested for a magnet, and the other methods have spin only where it found one. Free molecules and solids were relaxed in rev-vdW-DF2 too, in cells and meshes of their own, and each method has one cutoff for them and the slab. Atoms count as bonded within 1.22 times the sum of their covalent radii plus 0.1 Å, and hollows of different stacking aren't told apart. Wavenumbers are with the slab held still, so by the reduced mass the stretch of a bond to one of its atoms is too low, by up to about half where that atom is much the lighter.", "search": "The learned potential PET-MAD relaxed 40 starts, which were made by docking it at random sites. It then tried 16 changes to the lowest. Another learned potential relaxed 96 more starts. DFT relaxed 5 of the proposed structures.", "known_errors": ["Against 9 binding energies of H, O and small molecules on Ru, Rh and Ir, derived from measurements, the mean absolute error was 0.33 eV (29% of the mean size) in rev-vdW-DF2, 0.49 (43%) in r²SCAN+rVV10, 0.33 (29%) in optB88-vdW and 0.29 (25%) in RPBE. In rev-vdW-DF2, all of them were too strong. RPBE's error is mostly that of NH₃ and two alkanes, which it binds too weakly or not at all. In rev-vdW-DF2, 7 differences between them of over 0.2 eV (0.61 on average) were 25% off, and 100% had the right sign. So rev-vdW-DF2 missed our pass mark (0.2 eV and 25%, with differences under 50% off and 85% right in sign). Trends between faces are barely tested. No measured case had a halogen, a precursor or a large ligand, or was on Mo or a compound.", "A random 75 early fragments were searched again, about three times as hard and from another seed. In rev-vdW-DF2 that found a state over 0.1 eV lower (3% of a mean formation energy) in 6 of them, by at most 0.8 eV. The larger ones among them had had about 50 to 65 starts on PET-MAD, where later ones have 112."], "adsorption_energy_eV": {"reaction": "CH3F(g) → CH3F*", "rev-vdW-DF2": -0.83, "r²SCAN+rVV10": -1.0, "optB88-vdW": -0.9, "RPBE": -0.3, "range": "0.70 eV, 92% of their mean size (0.17 eV without RPBE)", "signs": "agree"}, "formation_energy_eV": {"reaction": "CH4(g) + HF(g) → CH3F* + H2(g)", "rev-vdW-DF2": 0.28, "r²SCAN+rVV10": 0.2, "optB88-vdW": 0.17, "RPBE": 0.9, "range": "0.73 eV, 188% of their mean size (0.11 eV without RPBE)", "signs": "agree"}, "desorption": {"about": "Whole, by detailed balance with an ideal gas, assuming that every collision sticks with no barrier, on 15 sites a nm². It may react sooner. The adsorbate's atoms vibrate harmonically on a rigid slab, with imaginary modes and those under 50 cm⁻¹ raised to that, which understates the entropy of what is loosely bound.", "°C": [200, 300, 400], "rev-vdW-DF2_zero_point_change_on_adsorbing_eV": 0.04, "free_energy_of_adsorption_at_10_Pa_eV": {"rev-vdW-DF2": [0.29, 0.51, 0.73], "r²SCAN+rVV10": [0.13, 0.35, 0.56], "optB88-vdW": [0.23, 0.44, 0.66], "RPBE": [0.82, 1.04, 1.25]}, "log10_rate_constant_per_s": {"rev-vdW-DF2": [7.3, 8.6, 9.5], "r²SCAN+rVV10": [5.5, 7.1, 8.3], "optB88-vdW": [6.5, 8.0, 9.0], "RPBE": [12.9, 13.2, 13.4], "range": [7.4, 6.1, 5.1], "range_without_RPBE": [1.8, 1.5, 1.2]}}, "in_rev-vdW-DF2": {"bonded": "F to 1 Ta", "bonds_to_the_slab_Å": {"F5–Ta(s)": [2.25]}, "own_bonds_Å": {"C1–H2": 1.09, "C1–H3": 1.1, "C1–H4": 1.1, "C1–F5": 1.46}, "bader_charge_e": -0.02, "bader_charges_e": {"C1": 0.42, "H2": 0.06, "H3": 0.1, "H4": 0.06, "F5": -0.67}, "work_function_eV": {"clean": 4.28, "with_it": 3.64}, "d_band_centre_of_the_bonded_atoms_when_clean_eV": 0.78, "largest_move_of_a_slab_atom_Å": 0.05, "wavenumbers_cm-1": "66 74 92 156 178 242 840 1134 1143 1410 1421 1429 2965 3075 3093", "poses_and_their_eV_above_it_on_the_structures_mesh": [["F to 1 Ta", 0.0], ["F to 1 Ta", 0.04]], "structure_Å": "C1 0.00 0.00 2.31; H2 0.11 -0.32 3.35; H3 -0.85 -0.47 1.80; H4 0.00 1.09 2.21; F5 1.20 -0.48 1.64; Ta(s) 1.81 -0.20 -0.52"}, "run_times": ["a search for a fragment's poses with the learned potential PET-MAD (101 atoms): 160 s on 16 vCPUs (AMD EPYC).", "relaxations with a learned potential, and not DFT (101 atoms): 13 s on one shared H100.", "rev-vdW-DF2 relaxation of a slab, 6 runs (96 to 101 atoms): 72 to 870 s each on 16 vCPUs (AMD EPYC, Intel Xeon).", "rev-vdW-DF2 single point on a slab, with a search for lower electronic states, 3 runs (96 to 101 atoms): 51 to 1,028 s each on 16 vCPUs (AMD EPYC, Intel Xeon).", "r²SCAN+rVV10 single point on a slab, with a search for lower electronic states, 2 runs (96 to 101 atoms): 397 to 514 s each on 16 vCPUs (Intel Xeon).", "optB88-vdW single point on a slab, with a search for lower electronic states, 2 runs (96 to 101 atoms): 78 to 88 s each on 16 vCPUs (AMD EPYC).", "RPBE single point on a slab, with a search for lower electronic states, 2 runs (96 to 101 atoms): 68 to 153 s each on 16 vCPUs (AMD EPYC, Intel Xeon).", "rev-vdW-DF2 force constants of an adsorbate by finite differences in the DFT code (101 atoms): 858 s on 16 vCPUs (AMD EPYC)."]}